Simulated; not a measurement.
{"material": "perovskite GdScO₃, as a (110) film at +2% biaxial strain", "wanted": "its permittivity, soft modes and gap, as a capacitor's dielectric", "series": ["perovskite AScO₃, as a (110) film at +2% biaxial strain: A changes", "perovskite GdScO₃, as a (hkl) film at +2% biaxial strain: the film's plane changes", "perovskite GdScO₃, as a (110) film under biaxial strain: the strain changes"], "method": "Plane-wave PAW DFT in VASP 6.6.1 (a patched build, r10), at 0 K and without spin, in a neutral periodic cell, Gd₄Sc₄O₁₂. It has a cutoff of 600 eV, mostly the GW potentials, a correction for Pulay stress, and 16 k-points, moved a quarter of a step off Γ. The 4f shell of Gd is held in the core. The learned potential PET-MAD searched for distortions from 34 shaken starts, in 2 orientations, and PBEsol relaxed its lowest minimum. Each functional relaxed the atoms and the lattice itself, and went on downhill wherever a vibration at Γ was unstable, alone or with a strain, whose stiffness was taken from the learned potential. So only distortions with this cell's period were tried. The film is a bulk cell with no surfaces, which can stretch and shear out of its plane. Its strain is counted from the stress-free cell's lattice in the same functional, made cubic at its own volume, and is positive in tension. Force constants are by central differences: along all 57 directions in PBEsol, and along the soft and polar ones (9 in r²SCAN+rVV10 and 9 in the LDA) in the others, with PBEsol's between the rest. Optical permittivities and Born charges are by perturbation theory, which VASP doesn't have for meta-GGAs. So each permittivity that is labelled r²SCAN+rVV10 has that functional's structure and forces, but PBEsol's optical part and Born charges on that structure. For fields of 1 MV/cm, the atoms are relaxed at fixed strain under the field's forces on their zero-field Born charges, with the symmetry that the field leaves. Gaps are on a finer mesh through Γ. A hybrid's is for the r²SCAN+rVV10 structure, as PBEsol's gap there plus the hybrid's change from it on a coarse mesh. The dielectric-dependent hybrid is PBE0 with its share of exact exchange set to 1 over PBEsol's mean optical permittivity there.", "definitions": "Permittivities are relative and at fixed strain, for one domain with classical ions at 0 K, and have no part from moving walls, hopping defects or carriers. a, b and c are the conventional axes of the ideal perovskite structure, as this cell deforms them. Where it shears them, values along a, b and c are along the three perpendicular directions that lie nearest to them. A mean is a third of the trace. A numerical range is for every force constant being 0.1 eV/Å² stiffer or softer, and a permittivity is given as over a value where a direction that carries a dipole is too flat to resolve. The permittivity between two fields is the change in electric displacement over the change in field, each applied to the relaxed cell. An axis's soft mode is the lowest transverse vibration that gives at least a tenth of the ions' permittivity along it, or else the one that gives most. Where several give about a tenth, a slight change in the forces can change which that is. Even with no strain, a film's plane can split equal vibrations, and so their share. A negative frequency is an imaginary one. A polar distortion is one that allows a polarisation which the ions on their ideal sites wouldn't, and may be only a dopant's off-centring. Shifts are from the nearest ideal sites, less the anions' mean shift. Their polarisation has no part from the electrons, and includes that of the atoms that move around a dopant or vacancy, which isn't ferroelectricity. Space groups hold within 0.012 Å, and coordinations are Hoppe's effective ones. A cell's framework is the bonds of the cations on Sc's sites, up to 1.3 times each one's mean length. The cell counts as its phase while it keeps most of the ideal framework's bonds, gains few others, and keeps roughly its shape, so it may be tilted, distorted, or rebuilt around a dopant.", "known_errors": ["Against measurements, where the first method is judged by marks that were set beforehand. In these checks alone, a cell with any polar distortion counts as having a 1/ε of 0, since none of the measured crystals is ferroelectric.", "1/ε of zirconates, hafnates, scandates and like perovskites at room temperature, in r²SCAN+rVV10, PBEsol and the LDA: 22 values are off by a mean 10%, 13% and 11%, or with signs −2.5%, −8% and −2.3% (mark 20%). That passes.", "1/ε between undoped oxides or their axes, in r²SCAN+rVV10, PBEsol and the LDA: 20 changes are off by 23%, 24% and 26% of their mean size (mark 50%); the sign is right in 20, 20 and 20 of 20 (mark 80%). That passes. Scored again afterwards, with each polar cell's own permittivity: 20 changes are off by 24%, 26% and 26% of their mean size; the sign is right in 20, 19 and 20 of 20.", "Anatase's soft mode under strain, with no measurement on strained rutile, in r²SCAN+rVV10, PBEsol and the LDA: 3 changes are off by 113%, 121% and 62% of their mean size (mark 50%); the sign is right in 3, 3 and 3 of 3 (mark 100%). That misses.", "The permittivity in a field has no check against measurements for such oxides.", "Undoped oxides' soft modes at room temperature, in r²SCAN+rVV10, PBEsol and the LDA: 11 values are off by a mean 17%, 27% and 15%, or with signs −14%, −27% and −9% (mark 15%). That misses.", "Lattice constants from rutile to RuO₂, IrO₂ and SnO₂, in r²SCAN+rVV10, PBEsol and the LDA: 6 changes are off by 10%, 17% and 16% of their mean size (mark 20%); the sign is right in 6, 6 and 6 of 6 (mark 100%). That passes.", "Undoped oxides' lattice constants at room temperature, in r²SCAN+rVV10, PBEsol and the LDA: 12 values are off by a mean 0.2%, 0.3% and 1.2%, or with signs −0.2%, −0.3% and −1.2% (mark 0.5%). That passes.", "Undoped oxides' optical permittivity, which for the first method is PBEsol's on its structure, in r²SCAN+rVV10, PBEsol and the LDA: 7 values are off by a mean 15%, 16% and 15%, or with signs 15%, 16% and 15% (mark 10%). That misses.", "Undoped oxides' gaps, mostly optical ones, in HSE06, the dielectric-dependent hybrid, r²SCAN+rVV10, PBEsol and the LDA: 18 values are off by a mean 8%, 6%, 29%, 42% and 40%, or with signs −2.6%, 3.0%, −29%, −42% and −40% (mark 10%); 11 changes are off by 38%, 20%, 38%, 48% and 43% of their mean size (mark 50%); the sign is right in 10, 11, 10, 9 and 10 of 11 (mark 80%). That passes.", "A ferroelectric cell's permittivity is that of one frozen domain. So a dopant or strain that makes it more polar can lower it here, and yet raise it at room temperature, by bringing the Curie point nearer. No such permittivity has a check against measurements.", "A finer k-mesh moved a soft mode's force constant by up to 0.1 eV/Å² in rutile, anatase and SrTiO₃, which is about 3% of a permittivity of 100, and 30% of one of 1,000. Equivalent axes can differ by as much. Four cases were repeated whole on finer meshes, which moved their gaps by under 1%.", "In the first 63 repeats in Quantum ESPRESSO, with other potentials, PBEsol's 1/ε differed by a median 3%. Soft crystals differed more: KTaO₃'s permittivity was about 330 here and 2,500 there, and BaO's 109 and 75.", "The learned potential slightly favours polar forms. Of the first 135 cells that were searched again from another seed, two ended lower, by 1 and 4 meV per formula unit. "], "static_permittivity_normal_to_the_film": {"r²SCAN+rVV10": 23.9, "PBEsol": 24.7, "LDA": 23.4}, "static_permittivity_along_a_b_c": {"r²SCAN+rVV10": [22.4, 22.4, 28.7], "PBEsol": [23.3, 23.3, 29.7], "LDA": [22.0, 22.0, 27.4]}, "mean_static_permittivity": {"r²SCAN+rVV10": 24.5, "PBEsol": 25.4, "LDA": 23.8}, "principal_static_permittivities": {"r²SCAN+rVV10": [21.0, 23.9, 28.7], "PBEsol": [21.8, 24.7, 29.7], "LDA": [20.6, 23.4, 27.4]}, "optical_permittivity_along_a_b_c": {"PBEsol on the r²SCAN+rVV10 structure": [4.92, 4.92, 4.67], "PBEsol": [4.91, 4.91, 4.66], "LDA": [4.93, 4.93, 4.68]}, "normal to the film": {"static_permittivity's_numerical_range": {"r²SCAN+rVV10": [23.5, 24.2], "PBEsol": [24.3, 25.1], "LDA": [23.1, 23.8]}, "permittivity_between_fields_of_±1_MV_per_cm": {"r²SCAN+rVV10": 24.0, "PBEsol": 24.6, "LDA": 23.4}, "polarisation_gained_in_each_field_uC_per_cm2": {"r²SCAN+rVV10": [2.03, 2.03], "PBEsol": [2.09, 2.09], "LDA": [1.98, 1.98]}, "energy_stored_in_each_field_J_per_cm3": {"r²SCAN+rVV10": [1.02, 1.02], "PBEsol": [1.04, 1.04], "LDA": [0.99, 0.99]}}, "soft_mode_along_a_b_c_per_cm": {"r²SCAN+rVV10": [173, 173, 132], "PBEsol": [171, 171, 133], "LDA": [177, 177, 142]}, "its_share_of_the_ions'_permittivity": {"r²SCAN+rVV10": [0.27, 0.27, 0.58], "PBEsol": [0.26, 0.26, 0.55], "LDA": [0.27, 0.27, 0.55]}, "the_cell's_lowest_and_highest_optical_vibration_per_cm": {"PBEsol": [83, 660]}, "gap_eV": {"r²SCAN+rVV10": 5.15, "PBEsol": 4.58, "LDA": 4.57, "HSE06": 6.42, "dielectric-dependent hybrid": 6.73}, "dielectric-dependent_hybrid's_share_of_exact_exchange": 0.207, "space_group": {"r²SCAN+rVV10": "Pnma", "PBEsol": "Pnma", "LDA": "Pnma"}, "a_b_c_A": {"r²SCAN+rVV10": [3.93, 3.93, 4.028], "PBEsol": [3.92, 3.92, 4.018], "LDA": [3.885, 3.885, 3.982]}, "angles_deg": {"r²SCAN+rVV10": [90.0, 90.0, 92.9], "PBEsol": [90.0, 90.0, 92.9], "LDA": [90.0, 90.0, 92.9]}, "volume_per_formula_unit_A3": {"r²SCAN+rVV10": 62.15, "PBEsol": 61.66, "LDA": 60.03}, "mean_polar_shift_of_Sc_along_a_b_c_A": {"r²SCAN+rVV10": [0.0, 0.0, 0.0], "PBEsol": [0.0, 0.0, 0.0], "LDA": [0.0, 0.0, 0.0]}, "mean_angle_at_the_anions_that_join_octahedra_deg": {"r²SCAN+rVV10": 141.1, "PBEsol": 141.0, "LDA": 141.1}, "as_a_film": {"normal_along_a_b_c": [0.71, 0.71, 0.0], "mean_stress_in_the_plane_GPa": {"r²SCAN+rVV10": 1.7, "PBEsol": 1.5, "LDA": 1.6}, "energy_over_the_stress-free_cell_meV_per_formula_unit": {"r²SCAN+rVV10": 14.1, "PBEsol": 11.9, "LDA": 16.1}}, "what_explains_them_in_r²SCAN+rVV10": {"by_element": {"Gd": {"mean_bond_A": 2.352, "shortest_bond_A": 2.248, "coordination": 5.9, "largest_shift_A": 0.37, "mean_PBEsol_born_charge_along_a_b_c_e": [4.05, 4.05, 3.48]}, "Sc": {"mean_bond_A": 2.099, "shortest_bond_A": 2.073, "coordination": 6.0, "largest_shift_A": 0.0, "mean_PBEsol_born_charge_along_a_b_c_e": [4.09, 4.09, 3.93]}, "O": {"largest_shift_A": 0.72, "mean_PBEsol_born_charge_along_a_b_c_e": [-2.71, -2.71, -2.47]}}, "framework's_bonds": {"ideal": 24, "lost": 0, "new": 0}, "valence_edge": {"over_the_mean_potential_at_the_oxygen_cores_eV": 121.47, "elements'_shares": {"O": 0.93, "Gd": 0.06}}, "conduction_edge": {"over_the_mean_potential_at_the_oxygen_cores_eV": 126.62, "elements'_shares": {"Sc": 0.79, "Gd": 0.15, "O": 0.06}}}, "changes": {"from": "perovskite GdScO₃, as a (110) film at 0% biaxial strain", "1000 over the static permittivity normal to the film": {"r²SCAN+rVV10": 4.8, "PBEsol": 5.1, "LDA": 4.1, "methods_agree_on_the_sign": "yes"}, "1000 over the mean static permittivity": {"r²SCAN+rVV10": 1.3, "PBEsol": 1.5, "LDA": 1.2, "methods_agree_on_the_sign": "yes"}, "the permittivity between fields of ±1 MV/cm normal to the film": {"r²SCAN+rVV10": -2.9, "PBEsol": -3.6, "LDA": -2.5, "methods_agree_on_the_sign": "yes"}, "the gap, in eV": {"r²SCAN+rVV10": 0.17, "PBEsol": 0.16, "LDA": 0.17, "HSE06": 0.17, "dielectric-dependent hybrid": 0.18, "methods_agree_on_the_sign": "yes"}}, "r²SCAN+rVV10_structure": {"cell_A": [[3.83, 3.83, 0.0], [4.028, -4.028, 0.0], [0.0, 0.0, -8.056]], "fractional_positions": {"Gd": "0.9789 0.0609 0.5000; 0.0211 0.9391 0.0000; 0.5211 0.5609 0.5000; 0.4789 0.4391 0.0000", "Sc": "0.0000 0.5000 0.7500; 0.0000 0.5000 0.2500; 0.5000 0.0000 0.7500; 0.5000 0.0000 0.2500", "O": "0.1229 0.4497 0.5000; 0.8771 0.5503 0.0000; 0.1933 0.1964 0.8162; 0.3771 0.9497 0.5000; 0.1933 0.1964 0.1838; 0.6229 0.0503 0.0000; 0.3067 0.6964 0.8162; 0.3067 0.6964 0.1838; 0.6933 0.3036 0.6838; 0.8067 0.8036 0.6838; 0.6933 0.3036 0.3162; 0.8067 0.8036 0.3162"}}, "run_times": ["a search with the learned potential PET-MAD, 2 runs (20 atoms): 76 to 101 s each on 16 vCPUs (AMD EPYC, Intel Xeon).", "PBEsol relaxation in VASP, 4 runs (20 atoms): 90 to 182 s each on 16 vCPUs (AMD EPYC, Intel Xeon).", "PBEsol forces on displaced atoms in VASP, 4 runs (20 atoms): 464 to 713 s each on 16 vCPUs (AMD EPYC).", "r²SCAN+rVV10 relaxation in VASP, 2 runs (20 atoms): 476 to 675 s each on 16 vCPUs (AMD EPYC).", "PBEsol permittivity and Born charges by perturbation theory in VASP, 3 runs (20 atoms): 509 to 1,264 s each on 16 vCPUs (AMD EPYC, Intel Xeon).", "r²SCAN+rVV10 forces on displaced atoms in VASP, 4 runs (20 atoms): 644 to 891 s each on 16 vCPUs (AMD EPYC, Intel Xeon).", "r²SCAN+rVV10 relaxation under constant forces in VASP (20 atoms): 727 s on 16 vCPUs (AMD EPYC).", "r²SCAN+rVV10 levels on a fine mesh in VASP (20 atoms): 234 s on 16 vCPUs (AMD EPYC).", "PBEsol relaxation under constant forces in VASP (20 atoms): 109 s on 16 vCPUs (Intel Xeon).", "PBEsol levels on a fine mesh in VASP, 3 runs (20 atoms): 118 to 259 s each on 16 vCPUs (AMD EPYC, Intel Xeon).", "LDA relaxation in VASP, 2 runs (20 atoms): 161 to 166 s each on 16 vCPUs (AMD EPYC).", "LDA forces on displaced atoms in VASP, 2 runs (20 atoms): 443 to 516 s each on 16 vCPUs (AMD EPYC).", "LDA permittivity and Born charges by perturbation theory in VASP (20 atoms): 480 s on 16 vCPUs (AMD EPYC).", "LDA relaxation under constant forces in VASP (20 atoms): 118 s on 16 vCPUs (Intel Xeon).", "LDA levels on a fine mesh in VASP (20 atoms): 101 s on 16 vCPUs (Intel Xeon).", "HSE06 single point in VASP, 2 runs (20 atoms): 357 to 501 s each on 32 vCPUs (AMD EPYC, Intel Xeon).", "dielectric-dependent hybrid single point in VASP (20 atoms): 472 s on 32 vCPUs (AMD EPYC)."]}